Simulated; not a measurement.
{"formula": "SrCa2RhO6", "space_group": "P2_1/c", "property": "Bader charges", "method": {"name": "r²SCAN, with Bader's analysis of the density", "program": "our DFT code", "known_error": "In our tests on over 100 crystals, our DFT code's and VASP's mean charges of an element differed by 0.01 e in the median, and by about 0.3 e at most, in perchlorates, where our DFT code's match a calculation with all the electrons."}, "notes": ["A Bader charge is not an oxidation state: in a salt it's usually smaller, and in an alloy it also counts how the atoms share the space.", "Our own script averages the atoms' charges, and gives any maximum of the density on a bond between two like atoms of a non-metal or metalloid to those atoms.", "The remaining notes are on the crystal's structure and ground state.", "r²SCAN can choose the wrong magnetic order, or give one to a crystal that really has none."], "caution": "The crystal's structure or ground state is in some doubt; see the notes after the results.", "structure": {"cell": {"a": 5.547, "b": 6.015, "c": 9.762, "beta": 123.75}, "sites": [["Sr", "2a", 0, 0, 0], ["Ca", "4e", 0.2172, 0.0513, 0.7293], ["Rh", "2d", 0.5, 0, 0.5], ["O", "4e", 0.1741, 0.1616, 0.4634], ["O", "4e", 0.2505, 0.7394, 0.4045], ["O", "4e", 0.4099, 0.0889, 0.285]], "relaxed_in": "r²SCAN", "starting_structure": "a calculated one from the Alexandria database"}, "values": {"mean_charges_e": {"Sr": 1.59, "Ca": 1.6, "Rh": 2.03, "O": -1.14}, "mean_basin_volumes_Å3": {"Sr": 16.2, "Ca": 12.1, "Rh": 9.6, "O": 14.2}}, "ground_state": {"method": "r²SCAN", "program": "our DFT code", "energy_above_hull_meV_per_atom": 89, "magnetic_order": "antiferromagnetic"}, "notes_on_the_results": {"notes": ["The remaining notes are on the crystal's structure and ground state.", "Without a U, the gap in r²SCAN of a compound with moments on an open d shell can be several times too narrow.", "The ground state leaves out spin–orbit coupling, which is strong on Rh, and can change or remove the moments, and with them the order and any gap."]}, "run_times": {"this_property": ["Our DFT code, r²SCAN single point with Bader charges (40 atoms, 72 k-points, spin-polarised): 82 s on 16 vCPUs (AMD EPYC)."]}}